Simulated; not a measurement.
{"material": "Pm-3m VRh₃(110) on Pm-3m LaSn₃(110)", "family": "joints between two conductors", "design": {"substrate": "LaSn3", "film": "VRh3", "fit": 1}, "method": "One abrupt interface between two stoichiometric slabs in vacuum, at 0 K, with the film strained to the substrate. Indices are on the axes of each space group's standard setting. Each crystal was relaxed beforehand in r²SCAN+rVV10 in VASP. The learned potential PET-MAD ranked its faces and endings, and with D3 chose the arrangement, and but for magnetic metals and some other magnets set the film's thinning and inner displacements and each slab's far face, which DFT holds as they are. r²SCAN+rVV10 in our DFT code (PAW, 480 eV, dipole correction) relaxed up to 6 Å on each side of the interface, and the same atoms of each slab alone, for up to three pairs of endings. The values are those of the pair with the highest work of separation less the cost of its two cuts, which is the potential's less what the bare slabs gain in DFT.", "check_against_measurements": {"summary": "The works were compared with published values for 30 pairs. The 6 pairs of solid elements, whose values rest on estimated surface energies, were 0.27 J/m² off (root mean square), but the 24 of a metal on a carbide, nitride or boride, mostly measured as liquid drops and then raised by 28% (the median by which the solid metals' calculated surface energies exceed their liquids' measured surface tensions), were 1.3 J/m² too high on average, and their differences hardly beat predicting none (1.15 against 1.26 J/m²). The work functions of 41 faces, nearly all of elements, were 0.31 eV off, and 0.11 eV too low on average. Works between other compounds, and the distance, are unchecked. About a fifth of the library was added after this comparison: most of its magnets, ordered alloys and semimetals, every crystal of over 24 atoms, and those with Pr, Nd or a noble gas.", "properties": {"work of separation": {"bar": "missed, with an error in a change of 1.18 J/m², against a bar of 0.45 and 1.44 for predicting no change", "least_change_taken_as_resolved": "1.45 J/m²"}, "contact potential": {"bar": "missed, with an error in a change of 0.41 eV, against a bar of 0.30 and 0.82 for predicting no change", "least_change_taken_as_resolved": "0.45 eV"}}}, "warnings": ["Nothing tests how far the two crystals would react in time, or whether this interface could be grown. Other faces, endings or oxygen contents can give very different values."], "caution": "Some of these results are doubtful; see the notes after them.", "substrate": {"formula": "LaSn3", "space_group": "Pm-3m", "lattice_lengths_A": [4.781, 4.781, 4.781], "face": "(110)", "cells_in_the_ending": 1, "outer_planes_before_relaxing": "Sn₂, LaSn at 1.7 Å", "on_the_relaxed_bare_face": "each element's outermost atom lies at a depth of 0.0 Å for Sn and 1.5 Å for La", "bare_work_function_eV": 4.22}, "film": {"formula": "VRh3", "space_group": "Pm-3m", "lattice_lengths_A": [3.769, 3.769, 3.769], "face": "(110)", "cells_in_the_ending": 1, "outer_planes_before_relaxing": "Rh, VRh at 1.3 Å, Rh₂ at 2.7 Å (the cut goes through a plane of Rh₂, and leaves it partly filled, with Rh)", "on_the_relaxed_bare_face": "each element's outermost atom lies at a depth of 0.0 Å for Rh and 1.2 Å for V", "note": "The lattice lengths are the unstrained crystal's, and the bare levels the strained film's.", "bare_work_function_eV": 4.14}, "fit": "3 cells of VRh₃(110) on 2 of LaSn₃(110), with [1-11] along [1-10], in 64.7 Å² and 92 atoms; the film is strained by +3.6% and +3.6% in the plane and −1.8% along its normal", "values": {"work_of_separation_J_per_m2": 3.76, "shortest_distance_across_A": 2.56, "contact_potential_eV": -0.08}, "standard_errors": {}, "definitions": {"work_of_separation_J_per_m2": "The energy to part the interface into two relaxed slabs, with the film still strained.", "shortest_distance_across_A": "The shortest distance between an atom of the substrate and one of the film.", "contact_potential_eV": "The film's work function less the substrate's, on the bare faces that join."}, "search": ["the learned potential PET-MAD, with D3's dispersion, relaxed 80 placings of 9 pairs of endings, and has a work of separation of 3.83 J/m² for this one", "LaSn₃ ends, before relaxing and in one cell of its face, in Sn₂, LaSn at 1.7 Å", "VRh₃ ends, before relaxing and in one cell of its face, in Rh, VRh at 1.3 Å, Rh₂ at 2.7 Å (the cut goes through a plane of Rh₂, and leaves it partly filled, with Rh)"], "other_endings": ["in the same DFT with LaSn₃ ending in Sn, LaSn at 1.7 Å (the cut goes through a plane of Sn₂, and leaves it partly filled, with Sn) and VRh₃ ending in Rh₂, VRh at 1.3 Å, Rh₂ at 2.7 Å, which ranks 0.16 J/m² behind: contact potential +0.18 eV and work of separation 3.48 J/m², with a bare work function of 4.15 eV for LaSn₃, a bare work function of 4.33 eV for VRh₃ and Rh–Sn nearest across (its joined cell's furthest atom, of Sn, moved 1.60 Å; less sure, for a rearranged joined cell)", "in the same DFT with VRh₃ ending in Rh₂, VRh at 1.3 Å, Rh₂ at 2.7 Å, which ranks 0.27 J/m² behind: contact potential +0.11 eV and work of separation 3.35 J/m², with a bare work function of 4.33 eV for VRh₃ and Rh–Sn nearest across (its joined cell's furthest atom, of Sn, moved 2.03 Å; less sure, for a rearranged joined cell)"], "bonding": "shortest distance across 2.56 Å (Rh–Sn, the film's atom first); contacts within 1.17 times their covalent radii and 0.7 Å of both atoms' shortest: Rh–Sn 30.9 per nm² at 2.56–3.02 Å, V–Sn 10.8 per nm² at 2.84–3.17 Å, Rh–La 3.1 per nm² at 3.17–3.24 Å", "structure": {"cell_A": [[0.0, 6.762, 0.0], [-9.562, 0.0, 0.0], [0.0, 0.0, 38.4]], "symbols": "La Sn Sn Sn La Sn Sn Sn La Sn Sn Sn La Sn Sn Sn La Sn Sn Sn La Sn Sn Sn La Sn Sn Sn La Sn Sn Sn Rh V Rh Rh Rh V Rh Rh Rh V Rh Rh Rh V Rh Rh Rh V Rh Rh Rh V Rh Rh Rh V Rh Rh Rh V Rh Rh Rh V Rh Rh Rh V Rh Rh Rh V Rh Rh Rh V Rh Rh Rh V Rh Rh Rh V Rh Rh Rh V Rh Rh", "substrate_atoms": 32, "positions_from_the_learned_potential_A": [[-4.78, 0.01, 6.9], [-4.79, 3.39, 6.53], [-2.39, 1.87, 8.13], [-2.39, 4.89, 8.12], [-4.78, 3.38, 10.07], [-4.78, 6.76, 10.06], [-2.39, 5.07, 11.64], [-2.39, 1.69, 11.64], [-4.78, 0.0, 13.33], [-4.78, 3.38, 13.33], [-2.42, 1.83, 14.9], [-2.41, 5.08, 14.97], [-4.63, 3.37, 16.81], [-4.73, 6.65, 16.57], [-1.0, 5.43, 19.06], [-3.89, 0.93, 19.07], [-0.0, 0.01, 6.9], [-0.0, 3.39, 6.53], [-7.17, 1.87, 8.13], [-7.17, 4.89, 8.12], [-0.0, 3.38, 10.07], [-0.0, 6.76, 10.06], [-7.17, 5.07, 11.64], [-7.17, 1.69, 11.64], [0.0, 0.0, 13.33], [0.0, 3.38, 13.33], [-7.14, 1.68, 15.07], [-7.14, 4.93, 14.88], [-0.01, 3.46, 16.67], [-0.45, 0.25, 16.6], [-7.46, 6.05, 17.77], [-7.2, 3.0, 18.97], [-8.44, 1.38, 31.87], [-0.23, 2.84, 30.61], [-8.11, 5.23, 30.78], [-1.01, 5.12, 29.65], [-9.01, 0.57, 29.48], [-8.19, 5.11, 28.29], [-0.2, 2.89, 28.17], [-8.96, 0.65, 26.91], [-0.99, 5.16, 26.95], [-0.2, 2.89, 25.63], [-8.17, 5.14, 25.63], [-1.01, 5.13, 24.35], [-8.99, 0.61, 24.3], [-8.15, 5.13, 23.0], [-0.18, 2.9, 23.04], [-8.9, 0.67, 21.67], [-0.94, 5.16, 21.75], [-0.26, 2.87, 20.52], [-8.14, 5.2, 20.31], [-9.01, 1.01, 19.05], [-2.06, 3.63, 31.87], [-3.42, 5.1, 30.61], [-1.73, 0.72, 30.78], [-4.2, 0.62, 29.65], [-2.64, 2.82, 29.48], [-1.81, 0.6, 28.29], [-3.39, 5.14, 28.17], [-2.59, 2.9, 26.91], [-4.18, 0.65, 26.95], [-3.39, 5.14, 25.63], [-1.8, 0.63, 25.63], [-4.19, 0.64, 24.34], [-2.6, 2.88, 24.32], [-1.81, 0.61, 23.07], [-3.38, 5.17, 23.04], [-2.6, 2.93, 21.74], [-4.22, 0.66, 21.72], [-3.39, 5.02, 20.55], [-1.74, 0.73, 20.54], [-2.32, 3.17, 19.12], [-5.25, 5.89, 31.87], [-6.61, 0.59, 30.61], [-4.92, 2.97, 30.78], [-7.39, 2.87, 29.65], [-5.83, 5.07, 29.48], [-5.0, 2.86, 28.29], [-6.58, 0.63, 28.17], [-5.77, 5.15, 26.91], [-7.36, 2.9, 26.95], [-6.58, 0.63, 25.63], [-4.99, 2.89, 25.63], [-7.37, 2.89, 24.33], [-5.8, 5.13, 24.31], [-5.0, 2.86, 23.01], [-6.58, 0.65, 23.02], [-5.79, 5.18, 21.69], [-7.36, 2.92, 21.69], [-6.63, 0.56, 20.53], [-4.93, 2.98, 20.38], [-5.32, 5.42, 19.08]], "relaxed_positions_A": [[-4.78, 0.01, 6.9], [-4.79, 3.39, 6.53], [-2.39, 1.87, 8.13], [-2.39, 4.89, 8.12], [-4.78, 3.38, 10.07], [-4.78, 6.76, 10.06], [-2.39, 5.07, 11.64], [-2.39, 1.69, 11.64], [-4.78, 0.0, 13.33], [-4.78, 3.38, 13.33], [-2.4, 1.82, 14.86], [-2.4, 5.06, 14.96], [-4.6, 3.35, 16.82], [-4.75, 6.64, 16.62], [-1.01, 5.41, 19.12], [-3.9, 0.91, 19.13], [-0.0, 0.01, 6.9], [-0.0, 3.39, 6.53], [-7.17, 1.87, 8.13], [-7.17, 4.89, 8.12], [-0.0, 3.38, 10.07], [-0.0, 6.76, 10.06], [-7.17, 5.07, 11.64], [-7.17, 1.69, 11.64], [0.0, 0.0, 13.33], [0.0, 3.38, 13.33], [-7.13, 1.68, 15.08], [-7.15, 4.94, 14.89], [-0.02, 3.42, 16.69], [-0.43, 0.21, 16.67], [-7.45, 6.06, 17.78], [-7.22, 3.01, 19.03], [-8.44, 1.39, 31.93], [-0.23, 2.86, 30.68], [-8.11, 5.24, 30.84], [-1.01, 5.14, 29.71], [-9.01, 0.58, 29.54], [-8.19, 5.12, 28.35], [-0.2, 2.9, 28.23], [-8.96, 0.66, 26.97], [-0.99, 5.17, 27.02], [-0.2, 2.9, 25.69], [-8.17, 5.15, 25.69], [-1.0, 5.16, 24.4], [-8.97, 0.65, 24.37], [-8.18, 5.13, 23.06], [-0.17, 2.92, 23.08], [-8.91, 0.65, 21.73], [-0.97, 5.16, 21.8], [-0.28, 2.84, 20.57], [-8.15, 5.2, 20.37], [-8.99, 0.96, 19.12], [-2.06, 3.64, 31.93], [-3.42, 5.11, 30.68], [-1.73, 0.73, 30.84], [-4.2, 0.63, 29.71], [-2.64, 2.83, 29.54], [-1.81, 0.62, 28.35], [-3.39, 5.15, 28.23], [-2.59, 2.91, 26.97], [-4.18, 0.66, 27.02], [-3.39, 5.15, 25.69], [-1.8, 0.64, 25.69], [-4.18, 0.66, 24.39], [-2.59, 2.9, 24.38], [-1.84, 0.59, 23.11], [-3.37, 5.2, 23.09], [-2.6, 2.93, 21.78], [-4.22, 0.65, 21.77], [-3.4, 5.01, 20.6], [-1.74, 0.73, 20.58], [-2.37, 3.16, 19.16], [-5.25, 5.9, 31.93], [-6.61, 0.6, 30.68], [-4.92, 2.99, 30.84], [-7.38, 2.88, 29.71], [-5.83, 5.09, 29.54], [-5.0, 2.87, 28.35], [-6.58, 0.65, 28.23], [-5.77, 5.16, 26.97], [-7.36, 2.91, 27.02], [-6.58, 0.64, 25.69], [-4.98, 2.9, 25.69], [-7.37, 2.9, 24.39], [-5.78, 5.15, 24.37], [-5.02, 2.87, 23.07], [-6.56, 0.67, 23.06], [-5.79, 5.17, 21.73], [-7.37, 2.91, 21.74], [-6.65, 0.57, 20.58], [-4.95, 2.96, 20.44], [-5.36, 5.39, 19.13]], "largest_force_eV_per_A": 0.022}, "notes_on_the_results": {"warnings": ["The joined cell has rearranged, moving an atom of Sn in LaSn₃ by 1.8 Å, and another search could end elsewhere."]}, "run_times": ["structure search with the learned potential PET-MAD and D3 (92 atoms): 226 s on 16 vCPUs (AMD EPYC).", "r²SCAN+rVV10 relaxation of a slab in our DFT code, 7 runs (32 to 92 atoms): 52 to 341 s each on 16 vCPUs (AMD EPYC, Intel Xeon).", "r²SCAN+rVV10 single point of a slab in our DFT code, 7 runs (32 to 92 atoms): 37 to 341 s each on 16 vCPUs (AMD EPYC, Intel Xeon)."]}